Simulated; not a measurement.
{"formula": "Cs2LiNd(BO3)2", "space_group": "Pbcm", "property": "elastic stiffness", "method": {"name": "r²SCAN, from the stresses under strains of about 1% with the atoms relaxed, at 0 K", "program": "our DFT code", "known_error": "In our tests of r²SCAN on semiconductors and insulators without moments, the bulk modulus was typically 6% from the measured one (167 crystals), and the shear modulus 4%, mostly too high (57)."}, "notes": ["The constants are the independent ones, in Voigt's notation, with x along a and y in the plane of a and b.", "The first three moduli are a polycrystal's, as Hill's means of Reuss's and Voigt's bounds, and they give the sound speeds and the Debye temperature. The hydrostatic bulk modulus is a single crystal's, in the limit of zero pressure. The minimum conductivity is Cahill's estimate of what vibrations alone would carry in the same solid fully disordered, at high temperature, and isn't the crystal's.", "An elastically stable crystal can still have unstable vibrations.", "With 4f held in the core, any softening from those electrons' order or their response to a strain is left out. In our tests on 19 such crystals of trivalent lanthanides, eight of them elements, the bulk modulus was typically 4% from the measured one.", "The remaining notes are on the crystal's structure and ground state.", "Nd is calculated as trivalent, with its 4f electrons held in the core, so their moment and levels are left out. Its PAW file is pslibrary's, regenerated with an added f projector that was set by agreement with VASP.", "The gap in r²SCAN is usually too narrow, but the 4f levels that are left out, above all Pr's and Tb's, can really lie inside a wide gap, and make the real one narrower still."], "structure": {"cell": {"a": 7.223, "b": 9.976, "c": 10.338}, "sites": [["Cs", "8e", 0.2243, 0.0771, 0.0531], ["Li", "4d", 0.0519, 0.3381, 0.25], ["Nd", "4d", 0.3585, 0.7254, 0.25], ["B", "4c", 0.8084, 0.25, 0], ["B", "4d", 0.343, 0.4316, 0.25], ["O", "4c", 0.6158, 0.25, 0], ["O", "4d", 0.1892, 0.5134, 0.25], ["O", "4d", 0.3201, 0.294, 0.25], ["O", "4d", 0.4834, 0.9883, 0.25], ["O", "8e", 0.1018, 0.7118, 0.6112]], "relaxed_in": "r²SCAN", "starting_structure": "a measured one from the Crystallography Open Database"}, "values": {"bulk_modulus_GPa": 58.0, "shear_modulus_GPa": 27.9, "young_modulus_GPa": 72.1, "poisson_ratio": 0.29, "elastically_stable": true, "elastic_constants_GPa": {"C11": 93.9, "C12": 32.8, "C13": 39.8, "C22": 100, "C23": 35.2, "C33": 116, "C44": 20.1, "C55": 28.3, "C66": 26.5}, "density_g_per_cm3": 4.77, "hydrostatic_bulk_modulus_GPa": 57.7, "bulk_modulus_bounds_GPa": [57.7, 58.3], "shear_modulus_bounds_GPa": [27.3, 28.4], "universal_anisotropy_index": 0.21, "bulk_over_shear_modulus": 2.08, "young_moduli_along_x_y_z_GPa": [75.4, 83.9, 93.6], "linear_compressibilities_along_x_y_z_per_TPa": [6.56, 6.27, 4.48], "longitudinal_sound_speed_km_per_s": 4.47, "transverse_sound_speed_km_per_s": 2.42, "mean_sound_speed_km_per_s": 2.7, "debye_temperature_K": 322, "minimum_lattice_thermal_conductivity_W_per_m_K": 0.83}, "ground_state": {"method": "r²SCAN", "program": "our DFT code", "energy_above_hull_meV_per_atom": 0, "magnetic_order_without_4f_moments": "none"}, "run_times": {"this_property": ["Our DFT code, r²SCAN relaxation in a fixed cell for the elastic constants, 7 runs (48 atoms, 24 k-points): from 31 s (2 steps) to 1.7 min (6 steps) on 16 vCPUs, summing to 6.5 min."]}}